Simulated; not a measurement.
{"formula": "WO(PO4)", "space_group": "Pna2_1", "property": "band gap", "method": {"name": "HSE06, without phonons or spin–orbit coupling", "program": "dft", "known_error": "In our one test on a magnet of a 4d or 5d metal HSE06's gap was about 2 eV wider than the measured one, and in 44 magnetic insulators of 3d metals it missed by 0.7 eV on average."}, "notes": ["The least direct gap is taken within one spin.", "Spin–orbit coupling, which is left out, may change this gap.", "An atomic sphere holds only a third to three quarters of a 4d or 5d ion's spin.", "Coordinates of k are in the reciprocal axes of the conventional cell.", "The remaining notes are on the crystal's structure and ground state.", "A real form can lie above another if it is made at high pressure or temperature. DFT can also misrank two forms, as r²SCAN puts rutile above anatase, and hcp Co above bcc.", "The gap in r²SCAN+U may be too narrow, but a U on Mo or W can also open a gap in a crystal that is really a metal.", "The magnetic orders were compared without spin–orbit coupling, which is strong on W, and can change which is lowest.", "r²SCAN+U can choose the wrong magnetic order, or give one to a crystal that really has none.", "A U can give moments to a compound with one d electron that really has none, as it does the metal SrVO₃, and VO₂, whose ions really pair."], "caution": "Some of these results are doubtful; see the notes after them.", "structure": {"cell": {"a": 11.3, "b": 6.602, "c": 5.256}, "sites": [["W", "4a", 0.0614, 0.1677, 0], ["P", "4a", 0.1558, 0.47, 0.4924], ["O", "4a", 0.0074, 0.0213, 0.3054], ["O", "4a", 0.0868, 0.667, 0.5157], ["O", "4a", 0.1189, 0.3218, 0.7006], ["O", "4a", 0.1328, 0.371, 0.232], ["O", "4a", 0.213, 0.0133, 1.0199]], "relaxed_in": "r²SCAN+U (U = 3 eV on W)", "starting_structure": "a measured one from the Crystallography Open Database"}, "values": {"band_gap_eV": 0.8, "gap_type": "indirect", "valence_top_at": "zone-boundary point k = (0, 0.5, 0)", "conduction_bottom_at": "zone-boundary point k = (0.5, 0, 0)", "least_direct_gap_eV": 0.83, "least_direct_gap_at": "zone-boundary point k = (0, 0.5, 0)", "band_gap_with_spin_orbit_eV": null, "sizes_of_the_largest_moments_within_atomic_spheres_μB": {"W": 0.39}}, "ground_state": {"method": "r²SCAN+U", "program": "dft", "energy_above_hull_meV_per_atom": 6, "band_gap_eV": 0.97, "band_gap_with_spin_orbit_eV": 0.99, "magnetic_order": "ferromagnetic"}, "notes_on_the_results": {"notes": ["Both edges belong to the majority spin.", "HSE06 can hold up moments and open a false gap in a compound of a 4d or 5d metal that is really a metal, as many ruthenates and molybdates are.", "HSE06 with spin–orbit coupling isn't set up here for magnets. The change that the coupling makes in r²SCAN+U would leave a gap of 0.82 eV, but what it does to this partly filled shell there needn't hold in HSE06.", "The remaining notes are on the crystal's structure and ground state.", "The crystal lies 6 meV per atom above another structure of this formula, one from the Materials Project in space group P2_12_12_1."]}, "run_times": {"this_property": ["HSE06 single point with band energies, 2 runs (28 atoms, 16 k-points, bands at 2 k-points, spin-polarised): 3.2 to 6.4 min each on 16 vCPUs (AMD EPYC).", "PBEsol+U single point, 2 runs (28 atoms, 6 k-points, spin-polarised): 12 to 15 s each on 4 vCPUs (AMD EPYC).", "PBEsol+U search for the lowest filling of the orbitals (28 atoms, 6 k-points, spin-polarised, light settings): 57 s on 4 vCPUs (AMD EPYC).", "Together these used 2.7 vCPU-hours."]}}